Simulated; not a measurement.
{"formula": "CoP", "space_group": "Pnma", "property": "Raman spectrum", "method": {"name": "harmonic modes at Γ, from force constants by displacements in r²SCAN", "program": "The DFT code, with our own scripts for the modes and their symmetries", "known_error": "In our tests on 8 metals, half of 23 measured Raman lines were met within 2.1%, but three were 13 to 15% off."}, "notes": ["Only a few kinds of bond are examined in naming a mode's motion, so it may also stretch others.", "The lines' areas aren't calculated.", "Scattering by magnons is left out.", "The k-points can move a metal's low modes far: in our tests a denser mesh raised one by half in one metal, and made a large imaginary one real in another."], "caution": "Some of these results are doubtful; see the notes after them.", "values": {"lines_allowed_by_symmetry": 12, "strongest_line_cm-1": null, "strongest_line_percent_of_area": null, "strongest_line_efficiency_1e-9_per_cm_per_sr": null, "total_efficiency_1e-9_per_cm_per_sr": null, "lines": [{"frequency_cm-1": 151, "symmetry": "B3g", "kinetic_energy_and_motion": "Co 88%"}, {"frequency_cm-1": 166, "symmetry": "B1g", "kinetic_energy_and_motion": "Co 80%, P 20%"}, {"frequency_cm-1": 182, "symmetry": "Ag", "kinetic_energy_and_motion": "Co 99%"}, {"frequency_cm-1": 234, "symmetry": "Ag", "kinetic_energy_and_motion": "Co 84%, P 16%"}, {"frequency_cm-1": 264, "symmetry": "B2g", "kinetic_energy_and_motion": "Co 100%"}, {"frequency_cm-1": 282, "symmetry": "Ag", "kinetic_energy_and_motion": "P 93%; stretches Co–P"}, {"frequency_cm-1": 318, "symmetry": "B2g", "kinetic_energy_and_motion": "Co 87%"}, {"frequency_cm-1": 329, "symmetry": "B1g", "kinetic_energy_and_motion": "P 80%, Co 20%; stretches Co–P"}, {"frequency_cm-1": 335, "symmetry": "B2g", "kinetic_energy_and_motion": "P 100%"}, {"frequency_cm-1": 337, "symmetry": "B3g", "kinetic_energy_and_motion": "P 88%"}, {"frequency_cm-1": 383, "symmetry": "Ag", "kinetic_energy_and_motion": "P 90%; stretches Co–P"}, {"frequency_cm-1": 434, "symmetry": "B2g", "kinetic_energy_and_motion": "P 87%; stretches Co–P"}], "optical_modes_by_where_symmetry_allows_them": {"Raman": "4Ag + 2B1g + 4B2g + 2B3g", "infrared": "3B1u + B2u + 3B3u", "neither Raman nor infrared": "2Au"}}, "structure": {"cell": {"a": 5.004, "b": 3.259, "c": 5.546}, "sites": [["Co", "4c", -0.0015, 0.25, 0.2014], ["P", "4c", 0.1923, 0.25, 0.581]], "relaxed_in": "r²SCAN", "starting_structure": "a measured one from the Crystallography Open Database"}, "ground_state": {"method": "r²SCAN", "program": "dft", "energy_above_hull_meV_per_atom": 0, "magnetic_order": "ferromagnetic"}, "notes_on_the_results": {"notes": ["In r²SCAN the crystal has no gap, so any laser would be in resonance.", "A separate calculation of its harmonic spectrum, by frozen waves, found no imaginary mode at its own wavevectors.", "The remaining notes are on the crystal's structure and ground state.", "Learned potentials relaxed some other structures of this formula and put them higher, and DFT didn't calculate them, so one may still be lower.", "DFT often gives a metal weak moments that the real one lacks, so this one's may not be real."]}, "run_times": {"this_property": ["r²SCAN finite-difference Γ-point phonons with their ground state (8 atoms, 924 k-points, spin-polarised): 8.8 min on 16 vCPUs (Intel Xeon)."]}}